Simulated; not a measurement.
{"property": "adsorption energy", "adsorbate": "Ga(iPr)3", "adsorbate_name": "triisopropylgallium", "adsorbate_formula": "C9H21Ga", "surface": "α-cristobalite SiO₂(101) with 4.9 single silanols per nm²", "series": ["Adsorption of compounds of Ga on α-cristobalite SiO₂(101) with 4.9 single silanols per nm², changing the ligands", "Adsorption of Ga(iPr)3 on the metals, nitrides and oxides that meet in selective deposition, changing the surface"], "definition": "The energy of the slab with one adsorbate, less those of the relaxed clean slab and the free adsorbate, so that a negative one means binding. It has no zero-point, thermal or spin–orbit term.", "method": "Plane-wave PAW DFT, with a dipole correction and Gaussian smearing of 0.01 eV, extrapolated to none. r²SCAN+rVV10 relaxed the slabs at a cutoff of 570 eV with the Γ point. rev-vdW-DF2, RPBE-D3, HSE06-D3 and ωB97M-V are self-consistent single points on those structures, at 510 eV (570 for ωB97M-V). D3 is the dftd3 library's, with zero damping for RPBE and Becke–Johnson damping for HSE06. The free adsorbate is in a box, at Γ, relaxed from a conformer that the learned potential OrbMol chose. The DFT code's cutoffs are the middle of a smooth edge, and its single points have its search for lower electronic states. The slab's runs have no spin, and that with the adsorbate was tested for a magnetic state.", "slab": "The slab was cut from the bulk crystal, with two sheets of tetrahedra. Its lowest layers are held at the bulk's places, and their cut bonds are capped with H. Its top was annealed with the learned potential PET-MAD-S 1.6, and r²SCAN+rVV10 then chose among several forms. Its cell has 64 O, 32 Si and 16 H, and one adsorbate on one side, which is 0.61 per nm².", "search": "The learned potential PET-MAD with D3 and another learned potential proposed poses from 240 starts and 48 further moves. DFT took a few steps in 10 trials, and went on to relax 4. The search was for the whole molecule, and didn't look for its reactions, whose products may lie much lower. Starts were put in contact, so a barrier may lie between the gas and a structure here.", "known_errors": "Against 14 measured energies of small molecules on hydroxylated silica, r²SCAN+rVV10 failed our check. It missed them by 0.51 eV on average (95% of their mean), mostly binding too strongly, and changes between like cases by 0.30 eV (326%). The other methods' errors in the energies were 83% in rev-vdW-DF2, 78% in RPBE-D3, 101% in HSE06-D3 and 93% in ωB97M-V. All but one of those cases set a powder against the best site of a small patch of glass, which has deep hollows and strained Si. They leave out additions across a Si–O bond, by a rule made after the first results. On quartz, the one crystal, r²SCAN+rVV10's error was 5%. None of those adsorbates had Ga. In 76 adsorptions of molecules on silicon and, less often, its oxide and nitride, mostly weak ones, the mean differences from our values corrected to CCSD(T) were 8% (0.05 eV) for r²SCAN+rVV10, 10% for rev-vdW-DF2, 12% for ωB97M-V, 15% for RPBE-D3 and 17% for HSE06-D3. In 70 random cases, two searches that were at least as thorough as this one differed by over 0.05 eV in five (by up to 1.2 eV, or about 50%), and in a sixth only one of them found a minimum with the molecule whole. So a lower structure is missed in a few per cent or more. In 25 cases, 1.3 to 2 times the area moved the energy by 0.02 eV on average (1%), and 0.19 at most. In 27 cases on nine crystalline faces, a slab half as thick again moved it by 0.01 eV on average (1%) and 0.08 at most, but on rutile TiO₂(110) the thickness moved it by up to 0.3 eV (12%).", "notes": ["Relaxed again without the slab, the molecule ended 0.02 eV below its first form in r²SCAN+rVV10, and the energies count from that lower one, which needn't be the lower in the other functionals."], "adsorption_energy_eV": {"r²SCAN+rVV10": -1.07, "rev-vdW-DF2": -0.89, "RPBE-D3": -0.83, "HSE06-D3": -1.09, "ωB97M-V": -1.1}, "agreement": "The 5 functionals agree on the sign. They span 0.27 eV, or 25% of r²SCAN+rVV10's value.", "log10_of_the_desorption_rate_per_s": {"about": "Only an estimate, which takes the binding energy for the barrier. Its prefactor of 1e16 per second is assumed, and could be off by two or three powers of ten. Each 0.1 eV of error in the energy is about another, and r²SCAN+rVV10 mostly binds too strongly, so the true rate is probably higher, and may lie outside the range. A reaction may come first.", "150 °C": {"r²SCAN+rVV10": 3, "range_over_the_functionals": [3, 6]}, "300 °C": {"r²SCAN+rVV10": 7, "range_over_the_functionals": [6, 9]}}, "in_r²SCAN+rVV10": {"geometry": {"about": "A bond here is a distance within 0.4 Å of the sum of two covalent radii, or 0.3 Å with H.", "binding": "Its Ga is bonded to 1 O of the surface.", "bonds_to_the_surface": {"adsorbate Ga (which had bonds to 3 C) to surface O (which had bonds to 1 H and 1 Si)": {"ang": [2.19], "bond_index_ICOBI": [0.29]}}, "height_of_its_lowest_C_over_the_outermost_O_ang": 1.32, "its_most_changed_bonds_free_and_adsorbed_ang": {"Ga–C": [[1.986, 2.01], [1.986, 1.999], [1.986, 1.992]]}, "angles_free_and_adsorbed_deg": {"at its bonded Ga": [[119.8, 119.8, 119.9], [117.4, 118.4, 120.9]]}, "largest_move_in_the_slab_but_for_H_ang": {"O": 0.31}, "shortest_distance_to_its_periodic_images_ang": 6.45}, "parts_of_the_energy_eV": {"straining_the_slab": 0.14, "straining_the_adsorbate": 0.1, "between_its_periodic_images_without_the_slab": 0.0, "joining_the_two_in_those_shapes": -1.31}, "rVV10's_term_within_the_whole_eV": -0.49, "bader_charges_e": {"net_on_the_adsorbate's_atoms": -0.01, "at_its_closest_bonds_before_and_after": {"adsorbate Ga (which had bonds to 3 C)": [1.24, 1.32], "surface O (which had bonds to 1 H and 1 Si)": [-1.45, -1.46]}}, "dipole_of_the_free_adsorbate_debye": 0.29, "shift_of_the_vacuum_level_on_adsorption_eV": 0.14, "other_relaxed_structures": [{"binding": "Its Ga is near enough to the surface's O for a long or partial bond.", "closest_bonds": ["adsorbate Ga (which had bonds to 3 C) to surface O (which had bonds to 1 H and 1 Si), 2.30 Å"], "energy_from_the_same_zero_eV": -1.04}], "structure": {"about": "In Å, from the slab's nearest atom, with z along the outward normal.", "cell_ang": [[12.857, 0.0, 0.0], [-2.052, 12.692, 0.0], [0.0, 0.0, 32.0]], "adsorbate": ["Ga 3.31 -2.20 1.48", "C 2.68 -3.91 3.75", "C 2.76 -3.97 2.23", "C 1.43 -4.47 1.65", "H 1.93 -3.19 4.09", "H 2.41 -4.89 4.18", "H 3.64 -3.62 4.20", "H 3.54 -4.69 1.95", "H 0.62 -3.76 1.85", "H 1.12 -5.42 2.11", "H 1.50 -4.66 0.57", "C 5.57 -1.16 2.98", "C 5.21 -1.60 1.57", "C 6.18 -2.67 1.07", "H 6.60 -0.77 3.03", "H 5.52 -1.99 3.69", "H 4.91 -0.37 3.36", "H 5.29 -0.73 0.91", "H 6.00 -2.93 0.02", "H 7.22 -2.32 1.13", "H 6.12 -3.59 1.66", "C 2.53 0.54 0.79", "C 1.91 -0.78 1.24", "C 1.07 -0.58 2.50", "H 1.79 1.35 0.69", "H 3.27 0.89 1.52", "H 3.05 0.46 -0.17", "H 1.26 -1.19 0.44", "H 1.69 -0.28 3.35", "H 0.31 0.20 2.38", "H 0.54 -1.50 2.80"], "nearest_atoms_of_the_slab": ["H 0.00 0.00 0.00", "H -0.01 -3.51 -0.10", "O 3.30 -2.91 -0.59", "H 3.33 -3.88 -0.64", "O -0.66 0.54 -0.46", "O -0.33 -3.00 -0.85", "O 5.79 -4.39 -2.32", "O 0.95 2.18 -1.86", "O 4.69 -1.07 -1.89", "O 2.10 -1.25 -2.29", "O 3.54 -6.04 -0.92", "H 4.43 -6.11 -0.53", "O 3.47 2.32 -2.56", "Si 3.45 -2.09 -2.01", "O 0.41 -5.06 -2.38", "O 6.75 -5.98 -0.54", "Si 7.11 -5.25 -1.95", "O 8.38 -4.25 -1.87", "Si -0.31 1.17 -1.91", "O 7.22 -0.88 -2.56", "Si -0.46 -3.70 -2.31", "O 9.00 0.14 -0.85", "Si 5.03 2.68 -2.31", "O 5.84 1.29 -2.41", "O 5.25 3.38 -0.86", "Si 2.01 2.94 -2.80", "Si 5.75 -0.27 -2.82", "Si 0.91 -1.22 -3.39"]}}, "orbital_levels_from_the_vacuum_eV": {"about": "A thin slab's edges differ from a thick crystal's, and may be those of either face. An empty level within 1.2 eV of the vacuum is left out.", "r²SCAN+rVV10": {"clean_slab_over_the_whole_zone": {"highest_filled": -8.31, "lowest_empty": -1.59}, "free_adsorbate": {"highest_filled": -5.49, "lowest_empty": -1.29}, "with_the_adsorbate_on_the_mesh": {"highest_filled": -5.35, "lowest_empty": -1.67, "shares_of_those_on_the_adsorbate": [0.98, 0.08]}}, "HSE06": {"clean_slab_over_the_whole_zone": {"highest_filled": -9.17, "lowest_empty": -1.4}, "free_adsorbate": {"highest_filled": -6.05}, "with_the_adsorbate_on_the_mesh": {"highest_filled": -5.9, "lowest_empty": -1.45, "shares_of_those_on_the_adsorbate": [0.98, 0.13]}}}, "runs_below": "They are those on the slab with its adsorbate, and any that ran out of memory. The references' had like inputs, and are left out with their warnings. The first steps were stopped after six on purpose, which the DFT code can call a failure.", "run_times": ["run in the DFT code that needed more memory, 4 runs: 46 to 134 s each on 8 vCPUs (AMD EPYC).", "relaxations with a learned potential, and not DFT (143 atoms): 60 s on one shared H100.", "search for poses with the learned potential PET-MAD-S 1.6.0 and D3 (143 atoms): 2,234 s on 16 vCPUs (AMD EPYC).", "r²SCAN+rVV10 first steps from several poses in the DFT code, 3 runs (143 atoms): 293 to 612 s each on 8 vCPUs (AMD EPYC, Intel Xeon).", "r²SCAN+rVV10 relaxation, 4 runs (143 atoms): 98 to 271 s each on 8 vCPUs (AMD EPYC).", "r²SCAN+rVV10 single point, 2 runs (143 atoms): 65 to 131 s each on 16 vCPUs (AMD EPYC).", "rev-vdW-DF2 and RPBE single points (143 atoms): 67 s on 8 vCPUs (AMD EPYC).", "HSE06 single point (143 atoms): 12 s on one H200.", "ωB97M-V single point (143 atoms): 28 s on one H200."]}